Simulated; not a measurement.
{"formula": "Cs4PbF6", "space_group": "R-3c", "property": "relaxed structure and formation energy", "method": {"name": "r²SCAN", "program": "dft", "known_error": "On oxides and halides in our tests, it missed measured formation enthalpies by 0.07 eV per atom and volumes by 1% on average. Its competing phases and elements may have used any of our builds. Put on one zero, their energies agreed within 0.13 meV per atom in nine of ten, but about one magnetic run in fifty ended in another state."}, "notes": ["A learned potential took the relaxation's first steps, and DFT finished it. No distortion of lower symmetry was looked for, except any that an order of spins or orbitals brings, so the crystal may be unstable against one.", "The values with spin–orbit coupling rest on a further run, with no atom moved. All the others leave it out. In our tests on four compounds of Pb, formation energies lay 0.12 eV per atom below measured enthalpies on average without the coupling, and 0.03 below with it.", "The hull is built from a list of measured and predicted phases of these elements, in the same method. Most of those were relaxed by a learned potential and then loosely by DFT, which in a few left the potential's cell as it was.", "Without spin–orbit coupling, which lowers free atoms of Tl, Pb, Bi and Po, the cohesive energy is too high.", "A label such as Cs1 counts that element's sites, in the structure's order.", "The formation energy is relative to bcc Cs, fcc Pb and F₂ molecules.", "Our list of phases has no other structure of this formula, so none was compared.", "Without spin–orbit coupling, the gap in r²SCAN of a halide of Tl or Pb is typically about 10% too narrow.", "With spin–orbit coupling a gap in r²SCAN is usually too narrow, so it needn't be nearer the real one than the gap without."], "structure": {"cell": {"a": 11.465, "c": 14.464}, "sites": [["Cs", "6a", 0, 0, 0.25], ["Cs", "18e", 0.3609, 0, 0.25], ["Pb", "6b", 0, 0, 0], ["F", "36f", 0.0231, 0.1838, 0.4004]], "relaxed_in": "r²SCAN", "before_relaxation": {"source": "a calculated one from the Alexandria database", "space_group": "R-3c", "cell": {"a": 11.741, "c": 14.566}, "sites": [["Cs", "6a", 0, 0, 0.25], ["Cs", "18e", 0.3583, 0, 0.25], ["Pb", "6b", 0, 0, 0], ["F", "36f", 0.0261, 0.1834, 0.4003]]}}, "values": {"formation_energy_eV_per_atom": -2.78, "energy_above_hull_meV_per_atom": 10, "cohesive_energy_eV_per_atom": 3.76, "band_gap_eV": 5.08, "gap_is_direct": false, "least_direct_gap_eV": 5.14, "density_g_per_cm3": 5.16, "volume_Å3_per_atom": 24.95, "magnetic_order": "none", "formation_energy_with_spin_orbit_eV_per_atom": -2.748, "band_gap_with_spin_orbit_eV": 4.59, "least_direct_gap_with_spin_orbit_eV": 4.63, "dimensions_of_bonding": 3, "is_polar": false, "nearest_neighbours_Å": {"Pb–F": 2.45, "Cs–F": 2.95}, "neighbours": {"Cs1": "6 F at 2.95 Å [distorted CsF₆ trigonal prism]", "Cs2": "8 F at 3.08 to 3.28 Å", "Pb": "6 F at 2.45 Å [PbF₆ octahedron]", "F": "1 Pb at 2.45 Å and 5 Cs at 2.95 to 3.28 Å"}, "shortest_distances_of_other_pairs_Å": {"Cs–Pb": 3.62}, "lowest_mixture_of_other_formulas": [{"formula": "CsF", "space_group": "Fm-3m", "share_of_atoms": 0.545, "formation_energy_eV_per_atom": -2.856, "structure_is_from": "the Materials Project"}, {"formula": "CsPbF3", "space_group": "Pnma", "share_of_atoms": 0.455, "formation_energy_eV_per_atom": -2.709, "structure_is_by_analogy": true}], "energy_above_that_mixture_meV_per_atom": 10}, "notes_on_the_results": {"notes": ["The CsPbF₃ in the mixture lies 12 meV per atom below a measured form, which is in space group Pm-3m (COD 1525673).", "The relaxed crystal is itself among the listed phases, one from Alexandria.", "No moments survive from a start with parallel spins.", "The band gap is indirect, from a point near k = (0, 0, 1.3) to Γ. The least direct gap lies at Γ. Here k is in the reciprocal axes of the conventional cell."]}, "run_times": {"relaxation_and_ground_state": ["The learned potential PET-MAD, first guess at the structure, which DFT may not use (22 atoms): 13 s on 4 vCPUs (Intel Xeon).", "r²SCAN single point, 2 runs (22 atoms, 3×3×3 k-mesh): 16 s and 39 s (spin-polarised) on 4 vCPUs (Intel Xeon).", "r²SCAN single point (22 atoms, 108 k-points): 15 s on 16 vCPUs (Intel Xeon).", "r²SCAN relaxation (22 atoms, 3×3×3 k-mesh, 5 steps): 10 s on 16 vCPUs (Intel Xeon).", "r²SCAN single point with band energies, 2 runs (22 atoms, 3×3×3 k-mesh): 9 s (bands at 24 k-points) and 13 s (bands at 28 k-points) on 16 vCPUs (Intel Xeon).", "r²SCAN single point with band energies (22 atoms, 3×3×3 k-mesh, bands at 13 k-points): 36 s on 4 vCPUs (Intel Xeon).", "r²SCAN+SOC single point with band energies, 2 runs (22 atoms, 3×3×3 k-mesh): 20 s (bands at 11 k-points) and 20 s (with a search for the band edges over many further k-points) on 16 vCPUs (Intel Xeon).", "Together these used 30 vCPU-minutes."]}}